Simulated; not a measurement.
{"material": "amorphous Zn₄₆Si₃₀Ga₂₄ oxide", "nominal_atomic_percent": {"Ga": 9.92, "O": 58.68, "Si": 12.4, "Zn": 19.01}, "how_its_cells_were_made": "The learned potential PET-MAD-S 1.6 cooled 6 melts of about 100 atoms (starting temperature 3300 to 4100 K) at 72 to 90 K/ps, with its pressure corrected to DFT's, to 45% of their starting temperature, and then to 300 K in a few ps. VASP, in r²SCAN+rVV10 without spin, then relaxed each glass's atoms and volume at 0 K. Springs kept the hot anions from pairing. So fast a quench leaves more disorder than a real glass has, and the composition may really crystallise or unmix.", "cell": "Number 2 of 6. One cell's values scatter about the glass's.", "atoms_in_the_cell": {"Ga": 10, "O": 60, "Si": 13, "Zn": 19}, "structure": {"method": "A learned potential's quench, last relaxed in r²SCAN+rVV10 by our DFT code.", "cubic_cell_side_angstrom": 10.897, "positions_angstrom": {"Ga": [[6.87, 5.06, 10.37], [8.9, 7.35, 9.62], [10.06, 4.16, 0.05], [4.15, 6.86, 8.12], [8.73, 9.84, 6.14], [10.39, 1.37, 5.85], [10.54, 2.87, 8.31], [5.29, 1.0, 9.17], [6.67, 8.59, 4.59], [9.48, 10.24, 0.97]], "O": [[1.73, 0.89, 0.33], [4.37, 0.78, 4.31], [9.0, 8.63, 1.73], [5.26, 4.58, 0.17], [9.01, 4.76, 3.68], [4.36, 7.2, 1.15], [10.65, 6.95, 3.42], [8.11, 9.74, 4.4], [2.7, 8.99, 9.88], [5.59, 7.73, 8.91], [10.42, 5.78, 5.81], [3.41, 3.82, 5.02], [6.01, 8.19, 2.85], [7.29, 3.23, 6.55], [2.96, 6.17, 9.46], [2.8, 3.1, 10.27], [7.66, 7.07, 4.68], [2.28, 4.17, 7.21], [0.14, 5.01, 1.34], [1.22, 2.66, 2.2], [3.23, 8.22, 7.3], [5.45, 1.17, 0.13], [6.14, 0.81, 6.27], [7.94, 8.95, 9.47], [0.99, 1.54, 4.84], [1.03, 1.6, 8.75], [9.82, 8.28, 5.88], [4.79, 3.36, 7.3], [7.95, 0.41, 0.53], [9.19, 1.68, 8.64], [8.26, 3.9, 10.8], [6.16, 0.41, 2.49], [10.67, 0.31, 2.02], [2.71, 4.84, 1.98], [0.78, 4.59, 3.87], [5.15, 9.35, 5.3], [1.91, 9.24, 4.88], [5.95, 9.51, 0.51], [10.39, 10.62, 6.84], [7.69, 6.62, 10.89], [6.62, 4.93, 8.54], [0.56, 7.52, 7.61], [3.51, 0.1, 6.56], [5.48, 5.62, 3.1], [4.6, 2.62, 2.43], [8.96, 6.63, 7.94], [1.32, 8.36, 1.52], [0.05, 4.34, 9.32], [5.58, 10.2, 8.63], [4.33, 5.84, 6.61], [8.6, 1.1, 5.55], [10.6, 3.05, 6.53], [10.34, 2.32, 0.32], [3.47, 0.8, 9.19], [6.54, 2.34, 4.21], [7.27, 9.08, 6.98], [6.48, 2.32, 8.92], [10.56, 7.06, 10.35], [10.53, 10.0, 10.36], [3.55, 7.34, 3.7]], "Si": [[6.32, 3.55, 7.83], [4.82, 7.09, 2.71], [7.2, 1.9, 5.64], [6.38, 0.1, 0.92], [2.24, 1.65, 9.81], [10.08, 6.96, 6.87], [5.42, 1.57, 3.31], [4.86, 0.0, 5.7], [10.31, 5.53, 4.2], [0.48, 1.55, 1.28], [3.74, 4.34, 6.52], [6.65, 8.96, 8.48], [1.23, 4.27, 2.3]], "Zn": [[2.27, 0.25, 4.99], [7.29, 5.46, 3.78], [4.41, 8.58, 10.68], [9.15, 8.17, 3.77], [8.21, 2.03, 10.24], [4.5, 2.89, 0.52], [1.97, 4.52, 9.06], [3.56, 8.07, 5.47], [0.77, 9.03, 6.38], [3.63, 5.6, 0.36], [4.08, 4.3, 3.32], [1.42, 9.74, 0.25], [3.39, 9.9, 8.23], [7.18, 8.08, 1.16], [1.76, 8.2, 3.27], [1.4, 3.41, 5.51], [1.34, 7.49, 9.41], [10.64, 7.24, 1.36], [10.29, 0.12, 8.83]]}}, "density": {"method": "The volume that VASP's r²SCAN+rVV10 gave after the learned potential's quench.", "known_error": "It was 4% from the measured density (root mean square) in 45 oxide glasses and dense films.", "g_per_cm3": 4.19}, "thermal_conductivity": {"method": "Calculated by the harmonic theory of Allen and Feldman, in r²SCAN+rVV10 without spin, by our plane-wave PAW DFT code. That relaxed the cell's atoms again at its volume, to 0.003 eV/Å, and found its force constants by perturbation theory, at 500 eV and Γ. They were interpolated to 4×4×4 wavevectors, with the long-ranged forces of the Born charges. A mode's diffusivity sums its couplings to the others by the heat flux, and we gave that sum's delta function a Gaussian's standard deviation of 1.2 meV, which is four spacings of the lower half of the modes. The modes have Bose–Einstein statistics, and the structure is frozen at every temperature. Anharmonicity, the long free paths of sound waves, any electrons' heat and a film's interfaces are left out.", "known_error": "It usually reads low, and it failed its check on films. For about 55 bulk oxide glasses at room temperature, it gave a median 0.8 of the measured value, and 0.65 to 1.1 for eight in ten. About a quarter of those were measured as diffusivities, which we multiplied by our own heat capacities. For 19 oxide and nitride films the median was 0.8 too, but that range was 0.5 to 1.6, and it predicted the changes between one laboratory's films no better than assuming none. In–Zn and In–Ga–Zn oxides read 0.45 to 0.75, and no oxide of Hf or Zr could be checked. Other temperatures are nearly unchecked, and the cold values can be much lower still, as Si₃N₄'s was at 100 K.", "at_300_k_w_per_m_k": 0.628, "along_x_y_and_z_at_300_k_w_per_m_k": [0.659, 0.582, 0.642], "by_temperature_w_per_m_k": {"100 K": 0.381, "150 K": 0.485, "200 K": 0.55, "250 K": 0.595, "300 K": 0.628, "400 K": 0.67, "500 K": 0.695, "600 K": 0.711}}, "dielectric_response": {"method": "Perturbation theory in r²SCAN+rVV10 by our DFT code, on a shifted 2×2×2 mesh, with the ions' part from the harmonic modes at Γ. One soft mode can dominate that part in a cell.", "known_error": "These weren't themselves checked against measurements. In 356 oxide cells both constants were a median 2% above those of a method in VASP, whose static constant erred by about 25% against measured oxides. That one was 1.6 to 1.8 times too high for five of nine films with much La or Zr, and only 0.4 to 0.6 of the four highest measured constants, those of Nb₂O₅, SrTa₂O₆, LaLuO₃ and a bismuth borate.", "electronic_dielectric_constant": 3.07, "static_dielectric_constant": 8.49, "mean_born_charges_e": {"Ga": 2.73, "O": -1.81, "Si": 3.22, "Zn": 2.06}}, "run_times": ["r²SCAN+rVV10 relaxation, perturbation theory with a field and Allen–Feldman sums in our DFT code (102 atoms): 519 s on 16 vCPUs (AMD EPYC)."]}